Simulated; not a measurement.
{"molecule": "Fe(acac)3", "what": "The cross section and rate for the ionisation of tris(acetylacetonato)iron by electrons, with its polarisability, in the gas", "formula": "C15H21FeO6", "ligands": {"acac": "acetylacetonato"}, "about": "Each species is calculated as one molecule in vacuum, in its lowest form found. Molecules are chosen to fill series, and some have never been made.", "series": ["The ions of M(acac)3, in the gas", "The ions of FeX3, in the gas", "The ions of Fe(acac)ₙ, in the gas"], "method": {"structure": "The lowest form found of the neutral, a sextet, from starts that the learned potential OrbMol-v2 proposed. It was relaxed in ωB97X-D3(BJ), in PySCF.", "cross_section": "The binary-encounter-Bethe (BEB) model of Kim and Rudd (Phys. Rev. A 50, 3954), a formula with no fitted constant, on the binding and kinetic energies of Hartree–Fock orbitals from PySCF 2.15.1. Those are in def2-TZVP. The level with the largest share (98%) of the orbital that ωB97X-D3(BJ)'s ion lacks is moved to ωB97M-V's vertical ionisation energy, as is any that lies above that, and the others keep Hartree–Fock's energies, which are often too deep. The rates depend strongly on those levels, so they're rougher than the peak. It's the total over all the ions that a collision gives, but leaves out excitation followed by autoionisation. Orbitals of like energies are listed together. Atoms beyond Ne have that basis uncontracted, and SBKJC core potentials, after Huo and Kim (Chem. Phys. Lett. 319, 576). Ionisation from those cores is left out.", "on_G₀W₀'s_levels": "The same sum, on ωB97X-D3(BJ)'s orbitals in that basis, with their binding energies from PySCF's G₀W₀ (density-fitted, by analytic continuation), and with no level moved. Each estimates a band of the photoelectron spectrum, without spin–orbit coupling, though beyond about 20 eV a real band often breaks up into satellites. Levels that DFT puts deeper than 40 eV only keep DFT's energies, and are marked so. A level's make-up is Löwdin's, in the free atoms' orbitals. Each spin has levels of its own, which only roughly stand for the ion's multiplets.", "dipole_and_polarisability": "ωB97M-V without its VV10 term, in PySCF, with all electrons in x2c-TZVPPall and diffuse functions. The polarisability is the electronic part alone, from the dipole in small static fields."}, "checks_against_measurements": ["On 1 measured peak cross section of a transition metal's compound, BEB on Hartree–Fock's levels is off by 0.30 Å² (2.0%), but that is too few to judge. BEB on G₀W₀'s levels is off by 9.7%.", "The rates, and the cross sections away from the peak, aren't checked.", "On 23 measured first photoelectron bands of transition metals' compounds (mostly closed shells), G₀W₀ is off by a mean of 0.25 eV (2.6%) and at most 0.7 eV, which passes the limit of 5% that was set beforehand. Their deeper levels aren't checked.", "On 16 measured polarisabilities (of hydrides, halides, three metallocenes and OsO4), ωB97M-V is off by a mean of 0.31 Å³ (3.6%), which passes the limit of 6% that was set beforehand, as do its trends. It had no case like this one, so this counts as unchecked."], "doubts": ["Some of these results are doubtful; see the notes after them."], "vertical_ionisation_energy_eV": {"ωB97M-V": 8.09, "PBE0-D3(BJ)": 7.76, "r²SCAN-D4": 7.23, "B2GP-PLYP-D3(BJ)": 8.18}, "Hartree–Fock_orbitals_[binding_eV,kinetic_eV,electrons]": [[8.9, 38.1, 6, "moved to the ionisation energy"], [11.0, 69.2, 2], [11.1, 60.4, 1], [11.4, 60.1, 3], [12.6, 57.3, 5], [13.0, 56.0, 1], [13.3, 50.3, 4], [13.7, 48.3, 2], [13.8, 42.9, 3], [14.2, 40.8, 3], [14.5, 38.6, 2], [14.6, 33.7, 4], [15.0, 43.8, 4], [15.2, 29.3, 6], [15.5, 40.1, 2], [15.9, 31.7, 6], [16.1, 43.8, 6], [16.4, 33.5, 4], [16.7, 33.7, 2], [17.4, 63.9, 2], [17.8, 37.9, 4], [17.9, 44.1, 2], [18.3, 48.9, 3], [18.6, 48.2, 1], [19.5, 54.8, 4], [20.7, 49.8, 2], [21.5, 54.3, 2], [21.7, 47.3, 4], [23.4, 209.0, 3], [24.4, 175.6, 2], [25.8, 38.0, 6], [27.3, 40.0, 4], [27.4, 44.2, 2], [28.7, 44.8, 6], [37.1, 70.4, 11], [37.7, 67.5, 1], [70.8, 103.5, 3], [87.1, 107.8, 3], [112.9, 56.3, 1], [126.6, 57.7, 1], [306.4, 435.9, 30], [558.7, 794.4, 12]], "BEB_cross_section_Å²": {"10 eV": 1.15, "12 eV": 2.43, "15 eV": 5.23, "20 eV": 13.6, "30 eV": 27.6, "50 eV": 40.6, "70 eV": 44.3, "100 eV": 44.3, "200 eV": 36.5, "500 eV": 22.2, "1000 eV": 13.6}, "its_peak": {"eV": 83, "Å²": 44.7}, "BEB_rate_coefficient_for_Maxwellian_electrons_m³_per_s": {"kT = 2 eV": {"value": 1.4e-15, "with_the_methods'_highest_and_lowest_ionisation_energies": [1.3e-15, 2.3e-15]}, "kT = 3 eV": {"value": 9e-15, "with_the_methods'_highest_and_lowest_ionisation_energies": [8.7e-15, 1.2e-14]}, "kT = 5 eV": {"value": 5.3e-14, "with_the_methods'_highest_and_lowest_ionisation_energies": [5.3e-14, 6.3e-14]}, "kT = 10 eV": {"value": 2.8e-13, "with_the_methods'_highest_and_lowest_ionisation_energies": [2.8e-13, 3e-13]}}, "on_G₀W₀'s_levels": {"G₀W₀_levels_[binding_eV,kinetic_eV,electrons,make-up]": [[8.4, 44.9, 6, "60% C 2p, 35% O 2p"], [8.9, 89.7, 2, "66% O 2p, 22% C 2p"], [9.2, 63.6, 1, "71% O 2p, 25% C 2p"], [9.7, 66.1, 3, "64% O 2p, 27% C 2p"], [10.6, 65.1, 4, "68% O 2p"], [10.9, 60.9, 2, "68% O 2p"], [11.8, 51.9, 3, "58% O 2p, 29% C 2p"], [11.9, 58.4, 2, "56% O 2p, 28% C 2p"], [12.2, 48.6, 1, "55% O 2p, 29% C 2p"], [12.4, 42.5, 1, "44% C 2p, 36% O 2p"], [12.5, 47.5, 2, "42% C 2p, 35% O 2p"], [12.6, 42.4, 1, "43% C 2p, 34% O 2p"], [12.7, 73.0, 2, "44% C 2p, 22% O 2p"], [12.8, 49.5, 1, "42% C 2p, 32% O 2p"], [12.9, 41.8, 1, "43% C 2p, 32% O 2p"], [13.4, 36.1, 4, "57% C 2p, 30% H 1s"], [13.5, 47.2, 4, "46% C 2p, 26% O 2p"], [14.0, 42.7, 2, "50% C 2p, 21% H 1s"], [14.0, 68.3, 2, "38% O 2p, 36% C 2p"], [14.2, 30.0, 6, "56% C 2p, 36% H 1s"], [14.3, 45.1, 4, "53% C 2p, 31% O 2p"], [14.6, 49.6, 2, "56% C 2p, 22% H 1s"], [14.6, 59.3, 2, "54% C 2p"], [14.7, 63.9, 1, "53% C 2p"], [14.7, 83.3, 1, "47% C 2p, 28% Fe 3d"], [14.8, 30.8, 5, "60% C 2p, 21% H 1s"], [14.8, 38.8, 2, "58% C 2p"], [15.0, 111.5, 1, "43% Fe 3d, 33% C 2p"], [15.1, 32.6, 1, "58% C 2p, 23% O 2p"], [15.2, 89.6, 1, "39% C 2p, 32% Fe 3d"], [15.4, 75.1, 1, "40% C 2p, 23% Fe 3d"], [15.9, 36.3, 3, "56% C 2p"], [15.9, 96.7, 3, "38% Fe 3d, 30% C 2p"], [16.0, 50.3, 1, "40% C 2p, 40% O 2p"], [16.2, 49.9, 3, "44% O 2p, 38% C 2p"], [16.7, 65.7, 2, "37% O 2p, 30% C 2p"], [17.0, 54.6, 2, "40% O 2p, 20% C 2p"], [17.4, 88.0, 2, "30% O 2p, 29% Fe 3d"], [18.1, 50.0, 2, "49% O 2p"], [19.0, 47.7, 4, "38% C 2p, 26% C 2s"], [19.0, 56.6, 2, "31% C 2p, 26% C 2s"], [22.4, 38.7, 6, "44% C 2s, 30% C 2p"], [23.7, 41.2, 6, "48% C 2s, 22% C 2p"], [24.4, 45.6, 6, "54% C 2s, 22% C 2p"], [31.0, 71.1, 10, "58% O 2s"], [31.4, 68.4, 2, "55% O 2s, 21% C 2s"], [63.2, 103.1, 3, "99% Fe 3p", "DFT's"], [70.1, 106.0, 3, "100% Fe 3p", "DFT's"], [98.9, 55.9, 1, "99% Fe 3s", "DFT's"], [105.3, 56.9, 1, "99% Fe 3s", "DFT's"], [280.3, 435.5, 30, "99% C 1s", "DFT's"], [522.5, 793.8, 12, "100% O 1s", "DFT's"]], "BEB_cross_section_Å²": {"10 eV": 0.976, "12 eV": 2.79, "15 eV": 7.24, "20 eV": 17.9, "30 eV": 33.8, "50 eV": 48.0, "70 eV": 51.8, "100 eV": 51.4, "200 eV": 42.3, "500 eV": 25.6, "1000 eV": 15.7}, "its_peak": {"eV": 81, "Å²": 52.1}, "BEB_rate_coefficient_for_Maxwellian_electrons_m³_per_s": {"kT = 2 eV": 1.6e-15, "kT = 3 eV": 1.1e-14, "kT = 5 eV": 6.7e-14, "kT = 10 eV": 3.5e-13}, "agreement": "Its first level, at 8.28 eV, is 2% above ωB97M-V's vertical ionisation energy. Its peak is 16% above that on Hartree–Fock's levels, and its rate at kT = 3 eV is 23% above theirs."}, "in_ωB97M-V": {"dipole_moment_D": 0.84, "mean_polarisability_Å³": 36.9}, "atoms_in_ωB97X-D3(BJ)_Å": "Fe 0.000 0.000 0.000; C 2.664 3.240 -1.019; C 1.354 2.508 -0.855; O 1.446 1.338 -0.368; C 0.153 3.132 -1.233; C -1.111 2.531 -1.102; C -2.347 3.284 -1.528; O -1.319 1.367 -0.636; H 3.323 2.648 -1.673; H 3.156 3.311 -0.037; H 2.536 4.246 -1.441; H 0.203 4.141 -1.643; H -3.026 3.371 -0.665; H -2.872 2.697 -2.297; H -2.119 4.284 -1.919; C -0.111 0.373 4.275; C -0.488 -0.148 2.910; O -0.092 0.560 1.930; C -1.243 -1.329 2.797; C -1.736 -1.821 1.574; C -2.644 -3.028 1.565; O -1.491 -1.318 0.435; H -0.485 1.403 4.380; H -0.507 -0.248 5.090; H 0.987 0.415 4.344; H -1.529 -1.845 3.713; H -2.825 -3.431 2.570; H -2.190 -3.804 0.930; H -3.603 -2.747 1.103; C 2.352 -3.519 0.835; C 1.541 -2.537 0.023; O 1.370 -1.400 0.560; C 1.050 -2.914 -1.241; C 0.389 -2.030 -2.112; C 0.013 -2.488 -3.500; O 0.081 -0.829 -1.834; H 2.473 -4.488 0.333; H 1.856 -3.665 1.807; H 3.342 -3.082 1.036; H 1.266 -3.921 -1.597; H 0.336 -3.516 -3.710; H -1.080 -2.416 -3.610; H 0.461 -1.802 -4.236", "notes_on_the_results": {"doubts": ["In ωB97M-V, Fe(acac)3⁺ at the neutral's structure is a mixture of spins (⟨S²⟩ is 7.00, against 6.00 for a pure quintet), and no energy is corrected for that.", "In r²SCAN-D4, Fe(acac)3⁺ at the neutral's structure slid away from the electronic state that it started in."]}, "run_times": ["ωB97X-D3(BJ) relaxations of a neutral species, with its vibrations, and its single points in four functionals and with spin–orbit coupling, and its ions at that structure, its Hartree–Fock orbitals and its dipole in small fields, in PySCF (43 atoms): 27,273 s on 32 vCPUs (AMD EPYC).", "ωB97X-D3(BJ) single points of a neutral and its cation, with the neutral's Hartree–Fock orbitals and G0W0 levels, in PySCF (43 atoms): 5,743 s on 60 vCPUs (Intel Xeon)."]}